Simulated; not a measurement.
{"step": "Al(C2H5)3I* → Al(C2H5)3* + I*", "face": "θ-CuAl₂(101)", "about": "Part of a network of reactions for the thermal atomic layer deposition of CuAl2 on itself. The slab was cut from the crystal at rev-vdW-DF2's lattice (a = 6.044, c = 4.870 Å), and is 6.3 Å thick, with its lowest 42% of atoms held and Al and Cu outermost. In rev-vdW-DF2 its surface energy is 20% above that of the lowest face that was tried, (001), at chemical potentials midway between those of the film's equilibria with its two neighbouring solids. By rev-vdW-DF2's static energies this ending would take up more Al even at the film's Al-poor limit, so a lone fragment here binds to a face that would probably be partly covered. The film is taken to be this form of the crystal, though it may grow in another, or be amorphous.", "method": "Plane-wave PAW DFT in our DFT code. rev-vdW-DF2 made the structures and vibrations, from starts that learned potentials proposed, and r²SCAN+rVV10, optB88-vdW and RPBE are single points on those structures. optB88-vdW is close kin to rev-vdW-DF2, so their agreement shows little, and RPBE has no dispersion, so it binds large fragments too weakly. A star marks what is adsorbed. Each fragment is alone in its cell on a clean face, where a film that grows is crowded and rough. Energies are electronic, with no zero-point energy unless they say so. The slab is Al48Cu24, with its lowest 30 atoms held, in a cell of 1.41 nm² by 25 Å, with a dipole correction. Its k-mesh is 2×2 shifted for structures and 3×3 shifted for energies, which are extrapolated from a Gaussian smearing of 0.2 eV. Each energy had a search for lower electronic states. rev-vdW-DF2's also tested for a magnet, and the other methods have spin only where it found one. Wavenumbers are with the slab held still, so by the reduced mass the stretch of a bond to one of its atoms is too low, by up to about half where that atom is much the lighter. Reactants and products are each at their lowest found, and apart, from runs that aren't among those timed here. For a metal complex that any cycle doses, a whole silane, H2, O2, O3 and N2O, that is only among the forms in which it lands from the gas. Atoms count as bonded within 1.22 times the sum of their covalent radii plus 0.1 Å, and hollows of different stacking aren't told apart.", "search": "The learned potential PET-MAD began 18 scans and 40 guesses with the bonds half made, and refined the lowest, which it also tried at 24 other places. Another learned potential climbed from 32 copies of the lowest tops. DFT tried 4 of the lowest paths, and a lower one may exist. Moves between sites and conformers are taken to be faster than the step. One calculator jumped between all these structures, which is the likely cause of any warning on its trajectory's energy.", "known_errors": ["Against 15 barriers of small molecules on Ru, Rh, Ir and NiAl, derived from measurements (three are those of functionals that match molecular beams, one of them RPBE), the mean absolute error was 0.41 eV (46% of the mean size) in rev-vdW-DF2, 0.50 (55%) in r²SCAN+rVV10, 0.35 (39%) in optB88-vdW and 0.16 (18%) in RPBE. On average rev-vdW-DF2 put the 7 from the gas 0.56 eV (77%) too low, the 5 splittings on the surface 0.29 eV (31%) too low and the 3 recombinations 0.28 eV (22%) too high. In rev-vdW-DF2, 29 differences between them of over 0.2 eV (0.87 on average) were 58% off, and 86% had the right sign. So rev-vdW-DF2 missed our pass mark (0.2 eV and 25%, with differences under 50% off and 85% right in sign). RPBE met it. Trends between faces are barely tested. No measured case had a halogen, a precursor or a large ligand, or was on Mo or a silicide.", "In all 26 whole reactions that were checked against tabulated enthalpies (of metal halides, carbonyls and RuO₄), all four methods put the way from the gaseous precursor to the film too far uphill, by a mean 1.6 to 1.9 eV a molecule (47% to 57% of the mean size). Their spread doesn't show this error, and how it's shared among the steps is unknown.", "A random 162 steps were searched again on PET-MAD alone, about three times as hard and from another seed. In rev-vdW-DF2 its top was over 0.1 eV lower (about 14% of a typical barrier) in 24, and that much higher in 11. Only 10 of the lower ones were converged saddles that lead to the products, and those were at most 0.5 eV lower.", "As a test of the program alone, VASP made r²SCAN+rVV10 single points on the same structures for 1099 steps of smaller fragments without spin. Its barriers differed from our DFT code's by a mean 0.004 eV (0.6% of their mean size), and by at most 0.03."], "outcome": "On the lowest proposed path DFT couldn't converge this step's saddle, so the barrier is only an estimate, which may be too high or too low. The top is no stationary point: DFT relaxed it with its reacting coordinates held where PET-MAD's path was highest, and with springs on any other bond within the adsorbate that was about to part. ", "reaction_energy_eV": {"rev-vdW-DF2": -0.41, "r²SCAN+rVV10": -0.59, "optB88-vdW": -0.34, "RPBE": -0.2, "range": "0.39 eV, 101% of their mean size (0.25 eV without RPBE)", "signs": "agree"}, "in_rev-vdW-DF2": {"apart": {"Al(C2H5)3I*": "I to 1 Al and 1 Cu", "Al(C2H5)3*": "Al to 1 Al and 1 Cu; C to 1 Al", "I*": "I to 1 Al and 1 Cu"}, "at_the_top": {"bonds_to_the_slab_Å": {"I23–Al(s)": [2.64], "I23–Cu(s)": [2.77]}, "own_bonds_Å": {"Al1–C2": 1.98, "C2–C5": 1.53, "Al1–C9": 2.0, "C9–C12": 1.53, "Al1–C16": 1.98, "C16–C19": 1.54}, "bader_charge_e": -0.68, "bader_charges_e": {"Al1": 2.21, "C2": -0.68, "C5": 0.04, "C9": -0.66, "C12": 0.03, "C16": -0.67, "C19": 0.04, "I23": -0.58}, "work_function_eV": {"clean": 4.6, "with_it": 4.52}, "d_band_centre_of_the_bonded_atoms_when_clean_eV": -3.3, "largest_move_of_a_slab_atom_Å": 0.21, "wavenumbers_cm-1": "9 22 30 34 43 53 66 68 76 79 100 104 111 120 130 184 190 197 249 268 308 458 526 572 605 611 642 880 888 902 912 933 937 980 985 998 1125 1174 1178 1202 1210 1213 1354 1361 1364 1369 1385 1391 1432 1436 1444 1445 1452 1456 2840 2876 2882 2884 2889 2909 2911 2927 2942 2954 2964 2973 2975 2983 2988", "structure_Å": "Al1 0.00 0.00 3.52; C2 -0.10 -1.94 3.90; H3 -1.16 -2.13 4.19; H4 0.02 -2.48 2.94; C5 0.84 -2.52 4.96; H6 0.69 -3.60 5.12; H7 1.90 -2.39 4.68; H8 0.71 -2.03 5.94; C9 -1.58 0.76 2.56; H10 -1.29 0.94 1.50; H11 -2.34 -0.05 2.54; C12 -2.18 2.05 3.15; H13 -3.08 2.39 2.60; H14 -1.45 2.88 3.12; H15 -2.48 1.91 4.20; C16 1.25 1.26 4.40; H17 0.70 1.65 5.27; H18 2.10 0.70 4.83; C19 1.77 2.44 3.56; H20 2.39 2.10 2.71; H21 0.95 3.03 3.13; H22 2.40 3.13 4.16; I23 3.26 -1.13 2.15; Cu(s) 3.98 -2.30 -0.26; Al(s) 2.56 0.01 -0.12"}}, "run_times": ["a search for a fragment's poses with the learned potential PET-MAD (95 atoms): 744 s on 16 vCPUs (Intel Xeon).", "a search for a step's saddles with the learned potential PET-MAD (95 atoms): 1,887 s on 16 vCPUs (Intel Xeon).", "rev-vdW-DF2 search for a saddle and its ends in our DFT code, with the learned potential PET-MAD choosing the steps (95 atoms): 2,747 s on 16 vCPUs (Intel Xeon).", "rev-vdW-DF2 relaxation of a slab in our DFT code (72 atoms): 53 s on 16 vCPUs (Intel Xeon).", "rev-vdW-DF2 single point on a slab in our DFT code, with a search for lower electronic states, 3 runs (72 to 95 atoms): 18 to 340 s each on 16 vCPUs (AMD EPYC, Intel Xeon).", "r²SCAN+rVV10 single point on a slab in our DFT code, with a search for lower electronic states, 2 runs (72 to 95 atoms): 249 to 322 s each on 16 vCPUs (Intel Xeon).", "optB88-vdW single point on a slab in our DFT code, with a search for lower electronic states, 2 runs (72 to 95 atoms): 32 to 47 s each on 16 vCPUs (AMD EPYC, Intel Xeon).", "RPBE single point on a slab in our DFT code, with a search for lower electronic states, 2 runs (72 to 95 atoms): 27 to 40 s each on 16 vCPUs (AMD EPYC).", "searches for saddles and their ends with a learned potential, and not DFT (95 atoms): 13 s on one shared H100.", "rev-vdW-DF2 force constants of an adsorbate by finite differences in our DFT code, 4 runs (95 atoms): 409 to 2,506 s each on 16 vCPUs (AMD EPYC, Intel Xeon)."]}